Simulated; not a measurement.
{"formula": "Ca4BiPO", "space_group": "I4mm", "property": "Bader charges", "method": {"name": "r²SCAN, with Bader's analysis of the density", "program": "our DFT code", "known_error": "In our tests on over 100 crystals, our DFT code's and VASP's mean charges of an element differed by 0.01 e in the median, and by about 0.3 e at most, in perchlorates, where our DFT code's match a calculation with all the electrons."}, "notes": ["A Bader charge is not an oxidation state: in a salt it's usually smaller, and in an alloy it also counts how the atoms share the space.", "Our own script averages the atoms' charges, and gives any maximum of the density on a bond between two like atoms of a non-metal or metalloid to those atoms.", "The values leave out spin–orbit coupling.", "The remaining notes are on the crystal's structure and ground state.", "Without spin–orbit coupling, the gap in r²SCAN of a compound of Pb, Bi or Po can be far wider than the real one, as it is in PbTe and Bi₂Te₃.", "With spin–orbit coupling a gap in r²SCAN is usually too narrow, so it needn't be nearer the real one than the gap without."], "values": {"mean_charges_e": {"Ca": 1.43, "Bi": -2.07, "P": -2.13, "O": -1.53}, "mean_basin_volumes_Å3": {"Ca": 14.4, "Bi": 54.5, "P": 42.4, "O": 16.0}}, "structure": {"cell": {"a": 4.585, "c": 16.238}, "sites": [["Ca", "2a", 0, 0, 0], ["Ca", "2a", 0, 0, 0.3528], ["Ca", "4b", 0, 0.5, 0.1549], ["Bi", "2a", 0, 0, 0.8031], ["P", "2a", 0, 0, 0.5308], ["O", "2a", 0, 0, 0.1409]], "relaxed_in": "r²SCAN", "starting_structure": "a calculated one from the Open Quantum Materials Database"}, "ground_state": {"method": "r²SCAN", "program": "our DFT code", "energy_above_hull_meV_per_atom": 7, "magnetic_order": "none"}, "run_times": {"this_property": ["Our DFT code, r²SCAN single point with Bader charges (7 atoms, 243 k-points): 11 s on 4 vCPUs (AMD EPYC)."]}}